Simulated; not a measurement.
{"formula": "MgMnAu2O6", "space_group": "C2/c", "property": "electric field gradients and quadrupole couplings", "method": {"name": "r²SCAN+U (U = 1.7 eV on Mn)", "program": "dft", "known_error": "These runs use the DFT code's usual PAW data, as the ground state did."}, "notes": ["The gradients are for atoms at rest. Vzz is the tensor's principal value of largest size. A coupling is the size of eQVzz/h, for the isotope's tabulated quadrupole moment Q (Stone, IAEA, INDC(NDS)-0833, 2021). A site's number counts its element's sites in the structure's order.", "Spin–orbit coupling is left out, which can move the gradients at and beside Au. In our tests it moved some heavy elements' by next to nothing, and Bi's in Bi₂Se₃ by over half.", "The gradients are those of the magnetic state, whose order, uneven filling of the orbitals or slight distortion can give a site a gradient or an asymmetry that the structure's symmetry forbids. Where it makes a site's atoms differ, the largest is given. An NQR line leaves out the hyperfine field of that order, which would split it.", "The remaining notes are on the crystal's structure and ground state.", "In our tests on oxides, the gap in r²SCAN with a U missed measured ones by 0.5 eV on average, and was about as often too wide as too narrow.", "r²SCAN+U can choose the wrong magnetic order, or give one to a crystal that really has none."], "caution": "Some of these results are doubtful; see the notes after them.", "structure": {"cell": {"a": 10.067, "b": 9.324, "c": 5.038, "beta": 97.16}, "sites": [["Mg", "4e", 0, 0.0781, 0.25], ["Mn", "4e", 0, 0.7344, 0.25], ["Au", "8f", 0.2338, 0.3436, 0.2454], ["O", "8f", 0.1022, 0.3986, 0.9401], ["O", "8f", 0.1052, 0.0966, 0.9257], ["O", "8f", 0.1147, 0.2289, 0.4701]], "relaxed_in": "r²SCAN+U (U = 1.7 eV on Mn)", "starting_structure": "a calculated one from the Alexandria database"}, "values": {"sites": {"Mg": {"Vzz_1e21_V_per_m2": -0.57, "asymmetry": 0.49, "isotope": "25Mg", "quadrupole_coupling_size_MHz": 2.74, "highest_NQR_line_MHz": 0.788}, "Mn": {"Vzz_1e21_V_per_m2": 3.74, "asymmetry": 0.7, "isotope": "55Mn", "quadrupole_coupling_size_MHz": 29.8, "highest_NQR_line_MHz": 8.3}, "Au": {"Vzz_1e21_V_per_m2": -7.79, "asymmetry": 0.53, "Vzz_axis": "at 69° to its shortest bond (to O)", "isotope": "197Au", "quadrupole_coupling_size_MHz": 103, "highest_NQR_line_MHz": 53.8}, "O1": {"Vzz_1e21_V_per_m2": 13.9, "asymmetry": 0.9, "isotope": "17O", "quadrupole_coupling_size_MHz": 8.58, "highest_NQR_line_MHz": 2.31}, "O2": {"Vzz_1e21_V_per_m2": 11.6, "asymmetry": 0.77, "isotope": "17O", "quadrupole_coupling_size_MHz": 7.16, "highest_NQR_line_MHz": 1.97}, "O3": {"Vzz_1e21_V_per_m2": -8.84, "asymmetry": 0.49, "isotope": "17O", "quadrupole_coupling_size_MHz": 5.47, "highest_NQR_line_MHz": 1.57}}}, "ground_state": {"method": "r²SCAN+U", "program": "dft", "energy_above_hull_meV_per_atom": 166, "magnetic_order": "antiferromagnetic"}, "notes_on_the_results": {"notes": ["By Löwdin's projections in the DFT code, Au's d orbitals hold 9.01 electrons, and dxy + dx²−y² − (dxz + dyz)/2 − dz² is −0.57, with z along the axis of Vzz. These counts move charge from anions to cations, so they compare only between sites with like neighbours, and to about 0.03 electron. A positive imbalance makes Vzz more positive, but uneven p orbitals, which aren't counted, often outweigh it.", "The gradient at Au is less sure than the known error says. Those of linear gold(I) were 11 to 38% too small, and those of square-planar gold(III) up to 1.9 mm/s off, most of all where the measured one is near zero.", "Where the asymmetry is near 1, Vzz's sign and axis say little."]}, "run_times": {"this_property": ["r²SCAN+U single point with electric field gradients (40 atoms, 90 k-points, spin-polarised): 61 s on 16 vCPUs (Intel Xeon).", "r²SCAN+U single point (40 atoms, 90 k-points, spin-polarised): 1.8 min on 16 vCPUs (AMD EPYC).", "Together these used 45 vCPU-minutes."]}}